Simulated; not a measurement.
{"formula": "RbFe3(SeO4)2(OH)6", "space_group": "R-3m", "property": "refractive index and optical absorption", "method": {"name": "r²SCAN+U by independent particles, moved to HSE06's gap, without excitons, local fields, phonons or spin–orbit coupling", "program": "dft", "known_error": "We have no test on magnets, and in our tests on 54 other crystals with direct gaps over 1.2 eV, it missed the refractive index measured below the gap by 3% on average."}, "notes": ["In a magnet one shift for all transitions is crude, and those within an ion's own shell, which colour many such crystals, are missing. Its magnetic order, with its orbitals, has less symmetry than the given structure, and so adds to any difference between polarisations. Domains, or warmth, would average that part out.", "The onsets share the error of HSE06's gap. In our tests on 44 magnetic insulators of 3d metals, HSE06 missed the measured gap, mostly an edge of absorption, by 0.7 eV on average, and was usually too wide.", "Coordinates of k are in the reciprocal axes of the conventional cell.", "The remaining notes are on the crystal's structure and ground state.", "In our tests on oxides, the gap in r²SCAN with a U missed measured ones by 0.5 eV on average, and was about as often too wide as too narrow.", "r²SCAN+U can choose the wrong magnetic order, or give one to a crystal that really has none."], "caution": "Some of these results are doubtful; see the notes after them.", "values": {"refractive_index_at_long_wavelengths": 1.8, "electronic_permittivity": 3.26, "refractive_index_at_589_nm": 1.85, "refractive_index_at_589_nm_by_polarisation": {"across c": 1.87, "along c": 1.82}, "birefringence_at_long_wavelengths": 0.043, "birefringence_at_589_nm": 0.058, "abbe_number": 23, "onset_of_direct_absorption_at_1_per_μm_eV": 3.62, "onset_above_band_gap_eV": 0.33, "onset_of_direct_absorption_at_10_per_μm_eV": 4.27, "direct_absorption_at_589_nm_per_μm": 0, "efficiency_of_an_ideal_solar_cell_0.5_μm_thick_by_direct_absorption_percent": 0.9}, "structure": {"cell": {"a": 7.447, "c": 17.937}, "sites": [["Rb", "3a", 0, 0, 0], ["Fe", "9d", 0.5, 0, 0.5], ["H", "18h", 0.1392, 0.8608, 0.55], ["Se", "6c", 0, 0, 0.3089], ["O", "6c", 0, 0, 0.3998], ["O", "18h", 0.1204, 0.8796, 0.7227], ["O", "18h", 0.1265, 0.8735, 0.1408]], "relaxed_in": "r²SCAN+U (U = 2.5 eV on Fe)", "starting_structure": "a measured one from the Crystallography Open Database"}, "ground_state": {"method": "r²SCAN+U", "program": "dft", "energy_above_hull_meV_per_atom": 0, "magnetic_order": "ferrimagnetic", "kind_of_order_is_decided_in_this_method": false}, "notes_on_the_results": {"notes": ["Every transition is moved up by 1.07 eV, which makes the least direct gap 3.46 eV, as in HSE06. The band gap in HSE06 is 3.29 eV, and without a phonon or the flip of a spin nothing is absorbed between the two.", "The transition across r²SCAN+U's least direct gap, at the zone-boundary point k = (0, 0.5, 1), is weak: its Kane energy 2|p|²/m is 0.11 eV, as a mean over polarisations (0.16 across c and 0.00 along c). The first transition at that point whose mean Kane energy is 1 eV or more lies 2.35 eV higher.", "Some polarisation reaches 1 per μm at 3.48 eV, and at 4.24 eV all of them do, a spread of 0.76 eV. By axis, it is first reached at 3.51 eV across c and 4.23 eV along c.", "Up to 10 eV, the mean ε₂, smoothed, has peaks of 2.3 at 5.1 eV, 2.3 at 5.9 eV, 2.1 at 7.3 eV and 1.8 at 8.5 eV.", "The order of its spins splits polarisations that the given structure makes alike, so the spread of the onsets is unsure, and the birefringence may owe something to that order.", "The remaining notes are on the crystal's structure and ground state.", "The magnetic order is undecided, since the lowest states are too close to rank with confidence.", "The gap depends on the order: in r²SCAN+U and on the same k-points, another state, with opposed spins and no net moment, has a gap that is 0.34 eV wider.", "A non-collinear magnetic order, of which none was calculated, is likely to be lower.", "In its magnetic order, a distortion shifts atoms by up to 0.01 Å, which is averaged out in the structure that is given."]}, "run_times": {"this_property": ["HSE06 single point with band energies (26 atoms, 3×3×3 k-mesh, bands at 6 k-points, spin-polarised): 67 s on 16 vCPUs (AMD EPYC).", "r²SCAN+U single point with independent-particle optics, 2 runs (26 atoms, 6×6×6 k-mesh, spin-polarised): 67 s (1 k-point for the optics, 50 empty bands) and 21 min (83 empty bands) on 16 vCPUs (AMD EPYC).", "Together these used 6.1 vCPU-hours."]}}